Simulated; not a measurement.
{"formula": "SrCe2PN5", "space_group": "I4/mcm", "property": "band gap", "method": {"name": "HSE06, without phonons or spin–orbit coupling, but for the values that name the coupling", "program": "dft", "known_error": "In our three tests on gaps that end in an empty f level, HSE06 without spin–orbit coupling lay 0 to 1.1 eV above the measured optical gap."}, "notes": ["Coordinates of k are in the reciprocal axes of the conventional cell."], "values": {"band_gap_eV": 1.48, "gap_type": "indirect", "valence_top_at": "zone-boundary point k = (0, 0, 1)", "conduction_bottom_at": "Γ", "least_direct_gap_eV": 1.63, "least_direct_gap_at": "zone-boundary point k = (0, 0, 1)", "band_gap_with_spin_orbit_eV": 1.44}, "structure": {"cell": {"a": 6.705, "c": 10.71}, "sites": [["Sr", "4a", 0, 0, 0.25], ["Ce", "8h", 0.1874, 0.6874, 0], ["P", "4b", 0, 0.5, 0.25], ["N", "4c", 0, 0, 0], ["N", "16l", 0.1323, 0.6323, 0.351]], "relaxed_in": "r²SCAN", "starting_structure": "a calculated one from the Alexandria database"}, "ground_state": {"method": "r²SCAN", "program": "dft", "energy_above_hull_meV_per_atom": 0, "band_gap_eV": 0.61, "magnetic_order": "none"}, "notes_on_the_results": {"notes": ["The gap with spin–orbit coupling is HSE06's, less the 0.04 eV that the coupling takes from the gap in r²SCAN on this structure."]}, "run_times": {"this_property": ["HSE06 single point with band energies (18 atoms, 75 k-points, bands at 4 k-points): 97 s on 16 vCPUs (AMD EPYC).", "r²SCAN+SOC single point with band energies (18 atoms, 75 k-points, with a search for the band edges over many further k-points): 23 s on 16 vCPUs (AMD EPYC).", "Together these used 32 vCPU-minutes.", "Of these, the runs added for a study of the band edges with spin–orbit coupling (methods run: r²SCAN+SOC) used 6.1 vCPU-minutes.", "A calculation may also rest on runs that weren't added for it."]}}